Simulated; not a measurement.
{"formula": "CaGeSe2", "space_group": "P4/mmm", "property": "band gap under pressure", "method": {"name": "r²SCAN, from cells of slightly less and more volume with the shape and atoms relaxed, at 0 K", "program": "dft", "known_error": "In our tests of r²SCAN on nine mostly stiff crystals without moments, the gap's dE/d ln V was on average 1.0 eV from the measured one and its dE/dP 7 meV per GPa, though a soft crystal's error per GPa can be many times that."}, "caution": "The crystal's structure or ground state is in some doubt; see the notes after the results.", "structure": {"cell": {"a": 4.097, "c": 5.806}, "sites": [["Ca", "1a", 0, 0, 0], ["Ge", "1d", 0.5, 0.5, 0.5], ["Se", "1b", 0, 0, 0.5], ["Se", "1c", 0.5, 0.5, 0]], "relaxed_in": "r²SCAN", "starting_structure": "a calculated one from the Open Quantum Materials Database"}, "values": {"gap_slope_with_pressure_meV_per_GPa": -44.2, "gap_slope_with_log_volume_eV": 2.51, "least_direct_gap_slope_with_log_volume_eV": 2.51, "hydrostatic_bulk_modulus_GPa": 56.9}, "ground_state": {"method": "r²SCAN", "program": "dft", "energy_above_hull_meV_per_atom": 81, "band_gap_eV": 0.58, "magnetic_order": "none"}, "notes_on_the_results": {"notes": ["With 2% less and more volume (steps of 0.02 in ln V), and the shape and atoms relaxed, the pressure changes by +1.19 and −1.09 GPa, which is a bulk modulus of 56.9 GPa. Each 1% of volume changes a by 0.33% and c by 0.34%.", "The r²SCAN gap changes by −51 meV when squeezed and by +49 meV when stretched, so dE/d ln V is 2.51 eV and dE/dP is −44.2 meV per GPa.", "The gap stays direct, so the least direct gap has nearly the same slope.", "The remaining notes are on the crystal's structure and ground state.", "Another structure of this formula, one from Alexandria in space group Pm, lies 42 meV per atom below the crystal.", "At its size, the gap in r²SCAN is typically 20 to 40% too narrow, by our tests, and can be under half the real one."]}, "run_times": {"this_property": ["r²SCAN relaxation in a fixed cell, 5 runs (4 atoms, 392 k-points, 1 step): 7 to 8 s each on 4 vCPUs, summing to 37 s.", "r²SCAN single point with band energies, 3 runs (4 atoms, 96 k-points, bands at 65 k-points): 7 to 8 s each on 4 vCPUs (AMD EPYC), summing to 22 s.", "Together these used 3.9 vCPU-minutes."]}}